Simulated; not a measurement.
{"formula": "Sr5Ca6", "space_group": "Immm", "property": "Bader charges", "method": {"name": "r²SCAN, with Bader's analysis of the density", "program": "our DFT code", "known_error": "In our tests on over 100 crystals, our DFT code's and VASP's mean charges of an element differed by 0.01 e in the median, and by about 0.3 e at most, in perchlorates, where our DFT code's match a calculation with all the electrons."}, "notes": ["Sites are numbered by element in the order of the structure's list, and are given only where an element's atoms differ by 0.05 e or more.", "A Bader charge is not an oxidation state: in a salt it's usually smaller, and in an alloy it also counts how the atoms share the space.", "Our own script averages the atoms' charges, and gives any maximum of the density on a bond between two like atoms of a non-metal or metalloid to those atoms."], "caution": "Some of these results are doubtful; see the notes after them.", "values": {"mean_charges_e": null}, "structure": {"cell": {"a": 6.505, "b": 9.806, "c": 17.359}, "sites": [["Sr", "2a", 0, 0, 0], ["Sr", "4i", 0, 0, 0.2897], ["Sr", "4j", 0.5, 0, 0.1503], ["Ca", "4h", 0, 0.1924, 0.5], ["Ca", "8l", 0, 0.3099, 0.1274]], "relaxed_in": "r²SCAN", "starting_structure": "a calculated one from the Alexandria database"}, "ground_state": {"method": "r²SCAN", "program": "our DFT code", "energy_above_hull_meV_per_atom": 93, "magnetic_order": "ferrimagnetic"}, "notes_on_the_results": {"notes": ["A run for this analysis departs from the ground state's: a moment differs by 0.16 μB. So one of the two isn't converged, or they are in different states. For that reason its figures, which follow, don't count as the crystal's values.", "Bader charges, in e, as each element's mean: Sr +0.74 and Ca −0.62.", "Where an element's atoms differ, their charges by site are: Sr1 +0.58, Sr2 +0.69, Sr3 +0.87, Ca1 −0.37 and Ca2 −0.74.", "The atoms' regions have mean volumes, in Å³, of: Sr 37.3 and Ca 61.2.", "The remaining notes are on the crystal's structure and ground state.", "DFT often gives a metal weak moments that the real one lacks, so this one's may not be real."]}, "run_times": {"this_property": ["Our DFT code, r²SCAN single point with Bader charges, 2 runs (11 atoms, 192 k-points, spin-polarised): 3.2 to 3.3 min each on 16 vCPUs (Intel Xeon)."]}}